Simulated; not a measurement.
{"formula": "Sr(NH2)2", "space_group": "I4_1/amd", "property": "Seebeck coefficient against doping and temperature", "of": {"carriers": "electrons"}, "method": {"name": "Boltzmann equation at a constant relaxation time, on HSE06's bands with spin–orbit coupling, as our own script fitted them to its levels and r²SCAN's", "program": "The DFT code and BoltzTraP2 26.3.1", "known_error": "In our only tests with gaps over 1 eV in r²SCAN, on three oxides and TiCoSb, whose gaps reach 2.2 eV, it fell short of all 14 measured coefficients, typically by a third."}, "notes": ["BoltzTraP2 interpolated the bands from 205 k-points that symmetry leaves distinct, and misses further points near the edges by about 1 meV.", "Each mass is that of one parabolic band with as many electrons and the same conductivity or Seebeck coefficient.", "The values without an axis are for grains of all orientations side by side.", "While one sign of carrier conducts, the coefficient depends on how the relaxation time changes with energy, and not on its length. The second set of values has scattering in proportion to the density of states, which in doped crystals missed measurements by more, nearly always falling short, and sometimes had the wrong sign.", "The highest power factor is sought among the dopings of 10¹⁷ to 10²¹ per cm³ that give the coefficient the carriers' own sign, and leave the Fermi level within 0.5 eV of the gap.", "Doping only moves the Fermi level in the static crystal's bands, which is crude at 10²¹ per cm³. Phonon drag and polarons are left out, and whether the crystal can be so doped or so heated isn't calculated.", "The remaining notes are on the crystal's structure and ground state.", "The gap in r²SCAN is typically 20 to 30% too narrow, by our tests."], "caution": "Some of these results are doubtful; see the notes after them.", "structure": {"origin_choice": 2, "cell": {"a": 5.454, "c": 11.074}, "sites": [["Sr", "4a", 0, 0.75, 0.125], ["N", "8e", 0, 0.25, 0.1113], ["H", "16h", 0, 0.1028, 0.5815]], "relaxed_in": "r²SCAN", "starting_structure": "a measured one, of the deuterated compound, from the Crystallography Open Database"}, "values": {"net_doping_per_cm3": [1e+18, 1e+19, 1e+20, 1e+21], "seebeck_coefficient_microvolt_per_K": {"300 K": [-396, -206, -65, null], "600 K": [-487, -292, -120, null], "900 K": [-541, -344, -162, null]}, "seebeck_coefficient_with_scattering_by_density_of_states_microvolt_per_K": {"300 K": [-347, -163, -41, null], "600 K": [-437, -244, -82, null], "900 K": [-489, -294, -117, null]}, "seebeck_coefficient_by_axis_microvolt_per_K": {"a": {"300 K": [-396, -206, -66, null], "600 K": [-487, -292, -120, null], "900 K": [-542, -345, -163, null]}, "c": {"300 K": [-396, -206, -65, null], "600 K": [-486, -291, -119, null], "900 K": [-540, -343, -160, null]}}, "conductivity_over_relaxation_time_1e18_per_ohm_m_s": {"300 K": [0.059, 0.58, 5.5, null], "600 K": [0.057, 0.56, 5.4, null], "900 K": [0.055, 0.55, 5.3, null]}, "conductivity_over_relaxation_time_by_axis_1e18_per_ohm_m_s": {"a": {"300 K": [0.058, 0.57, 5.4, null], "600 K": [0.056, 0.55, 5.3, null], "900 K": [0.054, 0.54, 5.2, null]}, "c": {"300 K": [0.061, 0.61, 5.7, null], "600 K": [0.059, 0.58, 5.6, null], "900 K": [0.057, 0.56, 5.4, null]}}, "fermi_level_above_the_conduction_band_bottom_eV": {"300 K": [-0.05, 0.02, 0.16, null], "600 K": [-0.16, -0.04, 0.14, null], "900 K": [-0.29, -0.11, 0.12, null]}, "conductivity_mass_in_electron_masses": {"300 K": [0.48, 0.48, 0.51, null], "600 K": [0.5, 0.5, 0.52, null], "900 K": [0.51, 0.52, 0.53, null]}, "seebeck_mass_in_electron_masses": {"300 K": [0.47, 0.47, 0.48, null], "600 K": [0.48, 0.48, 0.49, null], "900 K": [0.48, 0.48, 0.49, null]}, "highest_power_factor_over_relaxation_time_1e10_W_per_m_K2_s": {"300 K": 2.8, "600 K": 7.8, "900 K": 14}, "doping_at_that_power_factor_per_cm3": {"300 K": 3e+19, "600 K": 8e+19, "900 K": 2e+20}, "seebeck_coefficient_at_that_power_factor_microvolt_per_K": {"300 K": -129, "600 K": -132, "900 K": -134}, "gap_of_these_bands_eV": 3.75}, "ground_state": {"method": "r²SCAN", "program": "dft", "energy_above_hull_meV_per_atom": 0, "magnetic_order": "none"}, "notes_on_the_results": {"notes": ["The bands are r²SCAN's, corrected by a fit to HSE06's own levels at 56 k-points. Near the edges the fit misses a point that is left out of it by about 1 meV, on average.", "The bands have a gap of 3.75 eV, against a gap of 2.79 eV in r²SCAN with spin–orbit coupling.", "Within 0.3 eV of their bottom, the conduction bands have minima at Γ (one valley).", "A null Seebeck coefficient at one doping is where the Fermi level would lie over 0.5 eV beyond the gap, which wasn't calculated."]}, "run_times": {"this_property": ["r²SCAN+SOC single point with band energies, 5 runs (14 atoms, 75 k-points): from 6 s (bands at 8 k-points) to 11 s (bands at 91 k-points) on 16 vCPUs (AMD EPYC), summing to 42 s.", "Gaussian-process model of a hybrid's correction to the bands, 3 runs: 1 to 2 s each on 4 vCPUs, summing to 5 s.", "HSE06+SOC single point with band energies, 2 runs (14 atoms, 32 k-points, light settings): 43 s (bands at 28 k-points) and 45 s (bands at 20 k-points) on 16 vCPUs (AMD EPYC).", "BoltzTraP2, band interpolation and Boltzmann transport (14 atoms, 5 bands, 205 irreducible k-points): 5 s on 4 vCPUs (AMD EPYC).", "BoltzTraP2, band interpolation and search for valleys (14 atoms, 5 bands, 205 irreducible k-points): 3 s on 4 vCPUs (AMD EPYC).", "Together these used 36 vCPU-minutes."]}}